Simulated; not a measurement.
{"formula": "Ba5Gd8Co4O21", "space_group": "I4/m", "property": "electric field gradients and quadrupole couplings", "method": {"name": "r²SCAN+U (U = 2.3 eV on Co)", "program": "dft", "known_error": "In our tests on 74 crystals, none a known magnet or with a U, 83 quadrupole couplings lay typically 10% from the measured ones, but small ones can be far off, and in four salts with nearly degenerate d orbitals Fe's Mössbauer splittings were mostly 1.6 to 3 times too large."}, "notes": ["The gradients are for atoms at rest. Vzz is the tensor's principal value of largest size. A coupling is the size of eQVzz/h, for the isotope's tabulated quadrupole moment Q (Stone, IAEA, INDC(NDS)-0833, 2021). A site's number counts its element's sites in the structure's order.", "Spin–orbit coupling is left out, which can move the gradients at and beside Gd. In our tests it moved some heavy elements' by next to nothing, and Bi's in Bi₂Se₃ by over half.", "The gradient at Gd1 and Gd2 is less sure than the known error says: in our tests on three metals, Gd's was 0.4 to 1.6 times the measured one.", "The gradients are those of the magnetic state, whose order, uneven filling of the orbitals or slight distortion can give a site a gradient or an asymmetry that the structure's symmetry forbids. Where it makes a site's atoms differ, the largest is given. An NQR line leaves out the hyperfine field of that order, which would split it.", "The remaining notes are on the crystal's structure and ground state.", "In our tests on oxides, the gap in r²SCAN with a U missed measured ones by 0.5 eV on average, and was about as often too wide as too narrow.", "r²SCAN+U can choose the wrong magnetic order, or give one to a crystal that really has none."], "caution": "Some of these results are doubtful; see the notes after them.", "structure": {"cell": {"a": 13.887, "c": 5.772}, "sites": [["Ba", "2a", 0, 0, 0], ["Ba", "8h", 0.138, 0.4647, 0], ["Gd", "8h", 0.1663, 0.7515, 0], ["Gd", "8h", 0.3565, 0.589, 0], ["Co", "8h", 0.0412, 0.25, 0], ["O", "2b", 0, 0, 0.5], ["O", "8h", 0.036, 0.6278, 0], ["O", "16i", 0.0467, 0.8207, 0.2478], ["O", "16i", 0.1464, 0.2597, 0.2436]], "relaxed_in": "r²SCAN+U (U = 2.3 eV on Co)", "starting_structure": "a measured one from the Crystallography Open Database"}, "values": {"sites": {"Ba1": {"Vzz_1e21_V_per_m2": -6.64, "asymmetry": 0.0, "isotope": "137Ba", "quadrupole_coupling_size_MHz": 37.9, "highest_NQR_line_MHz": 19.0}, "Ba2": {"Vzz_1e21_V_per_m2": 4.52, "asymmetry": 0.27, "isotope": "137Ba", "quadrupole_coupling_size_MHz": 25.8, "highest_NQR_line_MHz": 13.1}, "Gd1": {"Vzz_1e21_V_per_m2": 4.28, "asymmetry": 0.71, "isotope": "155Gd", "quadrupole_coupling_size_MHz": 131, "highest_NQR_line_MHz": 71.0}, "Gd2": {"Vzz_1e21_V_per_m2": 8.82, "asymmetry": 0.66, "isotope": "155Gd", "quadrupole_coupling_size_MHz": 271, "highest_NQR_line_MHz": 145}, "Co": {"Vzz_1e21_V_per_m2": 8.57, "asymmetry": 0.7, "Vzz_axis": "at right angles to c", "isotope": "59Co", "quadrupole_coupling_size_MHz": 87.1, "highest_NQR_line_MHz": 17.7}, "O1": {"Vzz_1e21_V_per_m2": -0.29, "asymmetry": 0.0, "isotope": "17O", "quadrupole_coupling_size_MHz": 0.18, "highest_NQR_line_MHz": 0.054}, "O2": {"Vzz_1e21_V_per_m2": 2.43, "asymmetry": 0.79, "isotope": "17O", "quadrupole_coupling_size_MHz": 1.5, "highest_NQR_line_MHz": 0.411}, "O3": {"Vzz_1e21_V_per_m2": -1.76, "asymmetry": 1.0, "isotope": "17O", "quadrupole_coupling_size_MHz": 1.09, "highest_NQR_line_MHz": 0.288}, "O4": {"Vzz_1e21_V_per_m2": -2.3, "asymmetry": 0.68, "isotope": "17O", "quadrupole_coupling_size_MHz": 1.42, "highest_NQR_line_MHz": 0.397}}}, "ground_state": {"method": "r²SCAN+U", "program": "dft", "energy_above_hull_meV_per_atom": 0, "magnetic_order": "antiferromagnetic"}, "notes_on_the_results": {"notes": ["By Löwdin's projections, Co's d orbitals hold 7.25 electrons, and dxy + dx²−y² − (dxz + dyz)/2 − dz² is +0.20, with z along the axis of Vzz. These counts move charge from anions to cations, so they compare only between sites with like neighbours, and to about 0.03 electron. A positive imbalance makes Vzz more positive, but uneven p orbitals, which aren't counted, often outweigh it.", "Where the asymmetry is near 1, Vzz's sign and axis say little.", "The remaining notes are on the crystal's structure and ground state.", "The electrons with a U may settle in several states, and this is the lowest that a search found in this cell."]}, "run_times": {"this_property": ["r²SCAN+U single point with electric field gradients (76 atoms, 40 k-points, spin-polarised): 6.1 min on 16 vCPUs (AMD EPYC).", "r²SCAN+U single point (76 atoms, 40 k-points, spin-polarised): 10 min on 16 vCPUs (AMD EPYC).", "Together these used 4.3 vCPU-hours."]}}